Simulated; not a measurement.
{"formula": "CuAlTe2", "space_group": "I-42d", "property": "band gap under pressure", "method": {"name": "r²SCAN+rVV10, from cells of slightly less and more volume with the shape and atoms relaxed, at 0 K", "program": "dft", "known_error": "In our tests of r²SCAN on nine mostly stiff crystals without moments, the gap's dE/d ln V was on average 1.0 eV from the measured one and its dE/dP 7 meV per GPa, though a soft crystal's error per GPa can be many times that."}, "notes": ["The slopes leave out spin–orbit coupling, which can change them.", "The remaining notes are on the crystal's structure and ground state.", "r²SCAN+rVV10 puts Cu's and Ag's filled d levels too high, so such a compound's gap is typically 0.6 to 1.1 eV too narrow, and can close.", "With spin–orbit coupling a gap in r²SCAN+rVV10 is usually too narrow, so it needn't be nearer the real one than the gap without."], "caution": "Some of these results are doubtful; see the notes after them.", "values": {"gap_slope_with_pressure_meV_per_GPa": null, "gap_slope_with_log_volume_eV": null, "least_direct_gap_slope_with_log_volume_eV": null, "hydrostatic_bulk_modulus_GPa": 58.9}, "structure": {"cell": {"a": 6.015, "c": 11.953}, "sites": [["Cu", "4a", 0, 0, 0], ["Al", "4b", 0, 0, 0.5], ["Te", "8d", 0.2408, 0.25, 0.125]], "relaxed_in": "r²SCAN+rVV10", "starting_structure": "a calculated one from the Materials Project"}, "ground_state": {"method": "r²SCAN+rVV10", "program": "dft", "energy_above_hull_meV_per_atom": 0, "band_gap_eV": 1.7, "band_gap_with_spin_orbit_eV": 1.54, "magnetic_order": "none"}, "notes_on_the_results": {"notes": ["With 2% less and more volume (steps of 0.02 in ln V), and the shape and atoms relaxed, the pressure changes by +1.23 and −1.12 GPa, which is a bulk modulus of 58.9 GPa. Each 1% of volume changes a by 0.34% and c by 0.32%.", "The r²SCAN+rVV10 gap changes by −17 meV when squeezed and by −115 meV when stretched. Those make no single slope. The squeezed side alone gives a dE/d ln V of 0.87 eV and the stretched side −5.73, and neither counts as a result.", "The least direct gap changes by −17 meV when squeezed and by −115 meV when stretched. Those make no single slope. The squeezed side alone gives a dE/d ln V of 0.87 eV and the stretched side −5.73, and neither counts as a result."]}, "run_times": {"this_property": ["r²SCAN+rVV10 relaxation in a fixed cell, 5 runs (8 atoms, 200 k-points): from 11 s (1 step) to 30 s (3 steps) on 16 vCPUs, summing to 1.7 min.", "r²SCAN+rVV10 single point with band energies, 3 runs (8 atoms, 75 k-points): from 17 s to 18 s (both of those: bands at 37 k-points) on 4 vCPUs (AMD EPYC), summing to 52 s.", "Together these used 31 vCPU-minutes."]}}